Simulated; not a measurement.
{"formula": "CsRb2InCl6", "space_group": "P2_1/c", "property": "electric field gradients and quadrupole couplings", "method": {"name": "r²SCAN+rVV10", "program": "dft", "known_error": "In our tests on 74 crystals, 83 quadrupole couplings of various elements lay typically 10% from the measured ones, and within 25% four times in five, though small ones can be far off."}, "notes": ["The gradients are for atoms at rest. Vzz is the tensor's principal value of largest size. A coupling is the size of eQVzz/h, for the isotope's tabulated quadrupole moment Q (Stone, IAEA, INDC(NDS)-0833, 2021). A site's number counts its element's sites in the structure's order.", "Spin–orbit coupling is left out, which can move the gradients at and beside In. In our tests it moved some heavy elements' by next to nothing, and Bi's in Bi₂Se₃ by over half.", "The remaining notes are on the crystal's structure and ground state.", "The gap of a halide in r²SCAN+rVV10 is typically 25 to 35% too narrow, by our tests."], "caution": "Some of these results are doubtful; see the notes after them.", "structure": {"cell": {"a": 7.54, "b": 8.299, "c": 12.538, "beta": 122.55}, "sites": [["Cs", "2a", 0, 0, 0], ["Rb", "4e", 0.207, 0.0765, 0.7411], ["In", "2d", 0.5, 0, 0.5], ["Cl", "4e", 0.1811, 0.1595, 0.4551], ["Cl", "4e", 0.2704, 0.7478, 0.4096], ["Cl", "4e", 0.4281, 0.0756, 0.286]], "relaxed_in": "r²SCAN+rVV10", "starting_structure": "a calculated one from the Alexandria database"}, "values": {"sites": {"Cs": {"Vzz_1e21_V_per_m2": 5.51, "asymmetry": 0.95, "isotope": "133Cs", "quadrupole_coupling_size_MHz": 0.457, "highest_NQR_line_MHz": 0.088}, "Rb": {"Vzz_1e21_V_per_m2": 3.09, "asymmetry": 0.49, "isotope": "87Rb", "quadrupole_coupling_size_MHz": 9.97, "highest_NQR_line_MHz": 5.19}, "In": {"Vzz_1e21_V_per_m2": 2.1, "asymmetry": 0.92, "isotope": "115In", "quadrupole_coupling_size_MHz": 39.2, "highest_NQR_line_MHz": 6.07}, "Cl1": {"Vzz_1e21_V_per_m2": 10.6, "asymmetry": 0.12, "Vzz_axis": "towards a neighbouring In", "isotope": "35Cl", "quadrupole_coupling_size_MHz": 20.9, "highest_NQR_line_MHz": 10.5}, "Cl2": {"Vzz_1e21_V_per_m2": 11.0, "asymmetry": 0.14, "Vzz_axis": "towards a neighbouring In", "isotope": "35Cl", "quadrupole_coupling_size_MHz": 21.8, "highest_NQR_line_MHz": 10.9}, "Cl3": {"Vzz_1e21_V_per_m2": 11.4, "asymmetry": 0.11, "Vzz_axis": "towards a neighbouring In", "isotope": "35Cl", "quadrupole_coupling_size_MHz": 22.5, "highest_NQR_line_MHz": 11.3}}}, "ground_state": {"method": "r²SCAN+rVV10", "program": "dft", "energy_above_hull_meV_per_atom": 44, "magnetic_order": "none"}, "notes_on_the_results": {"notes": ["By Löwdin's projections, Cl1's p orbital along the axis of Vzz holds 1.70 electrons, and the two across it 1.92 each on average; Cl2's p orbital along the axis of Vzz holds 1.72 electrons, and the two across it 1.93 each on average; Cl3's p orbital along the axis of Vzz holds 1.70 electrons, and the two across it 1.92 each on average. These counts move charge from anions to cations, so they compare only between sites with like neighbours, and to about 0.03 electron. In our tests such counts followed large changes of a gradient, but not always those of about 10%.", "Where the asymmetry is near 1, Vzz's sign and axis say little."]}, "run_times": {"this_property": ["r²SCAN+rVV10 single point with electric field gradients (20 atoms, 60 k-points): 15 s on 16 vCPUs (Intel Xeon).", "r²SCAN+rVV10 single point (20 atoms, 60 k-points): 44 s on 16 vCPUs (Intel Xeon).", "Together these used 16 vCPU-minutes."]}}